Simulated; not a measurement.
{"material": "P-6m2 MoP(10-10) on Pm-3n W(100)", "family": "joints between two conductors", "design": {"substrate": "W Pm-3n", "film": "MoP", "fit": 1}, "method": "One abrupt interface between two stoichiometric slabs in vacuum, at 0 K, with the film strained to the substrate. Indices are on the axes of each space group's standard setting. Each crystal was relaxed beforehand in r²SCAN+rVV10 in VASP. The learned potential PET-MAD ranked its faces and endings, and with D3 chose the arrangement, and but for magnetic metals and some other magnets set the film's thinning and inner displacements and each slab's far face, which DFT holds as they are. r²SCAN+rVV10 in our DFT code (PAW, 480 eV, dipole correction) relaxed up to 6 Å on each side of the interface, and the same atoms of each slab alone, for up to three pairs of endings. The values are those of the pair with the highest work of separation less the cost of its two cuts, which is the potential's less what the bare slabs gain in DFT.", "check_against_measurements": {"summary": "The works were compared with published values for 30 pairs. The 6 pairs of solid elements, whose values rest on estimated surface energies, were 0.27 J/m² off (root mean square), but the 24 of a metal on a carbide, nitride or boride, mostly measured as liquid drops and then raised by 28% (the median by which the solid metals' calculated surface energies exceed their liquids' measured surface tensions), were 1.3 J/m² too high on average, and their differences hardly beat predicting none (1.15 against 1.26 J/m²). The work functions of 41 faces, nearly all of elements, were 0.31 eV off, and 0.11 eV too low on average. Works between other compounds, and the distance, are unchecked. About a fifth of the library was added after this comparison: most of its magnets, ordered alloys and semimetals, every crystal of over 24 atoms, and those with Pr, Nd or a noble gas.", "properties": {"work of separation": {"bar": "missed, with an error in a change of 1.18 J/m², against a bar of 0.45 and 1.44 for predicting no change", "least_change_taken_as_resolved": "1.45 J/m²"}, "contact potential": {"bar": "missed, with an error in a change of 0.41 eV, against a bar of 0.30 and 0.82 for predicting no change", "least_change_taken_as_resolved": "0.45 eV"}}}, "warnings": ["Nothing tests how far the two crystals would react in time, or whether this interface could be grown. Other faces, endings or oxygen contents can give very different values."], "substrate": {"formula": "W", "space_group": "Pm-3n", "lattice_lengths_A": [5.037, 5.037, 5.037], "face": "(100)", "cells_in_the_ending": 1, "outer_planes_before_relaxing": "W₃, W at 1.3 Å, W₃ at 2.5 Å", "bare_work_function_eV": 5.13}, "film": {"formula": "MoP", "space_group": "P-6m2", "lattice_lengths_A": [3.229, 3.229, 3.18], "face": "(10-10)", "cells_in_the_ending": 1, "outer_planes_before_relaxing": "P, Mo at 0.9 Å, P at 2.8 Å", "on_the_relaxed_bare_face": "each element's outermost atom lies at a depth of 0.0 Å for P and 1.0 Å for Mo", "note": "The lattice lengths are the unstrained crystal's, and the bare levels the strained film's.", "bare_work_function_eV": 5.4}, "fit": "5 cells of MoP(10-10) on 2 of W(100), with [2-423] along [011], in 50.7 Å² and 90 atoms; the film is strained by +0.2% and −1.4% in the plane and +0.3% along its normal", "values": {"work_of_separation_J_per_m2": 4.87, "shortest_distance_across_A": 2.37, "contact_potential_eV": 0.28}, "standard_errors": {}, "definitions": {"work_of_separation_J_per_m2": "The energy to part the interface into two relaxed slabs, with the film still strained.", "shortest_distance_across_A": "The shortest distance between an atom of the substrate and one of the film.", "contact_potential_eV": "The film's work function less the substrate's, on the bare faces that join."}, "search": ["the learned potential PET-MAD, with D3's dispersion, relaxed 32 placings of 2 pairs of endings, and has a work of separation of 5.08 J/m² for this one", "W ends, before relaxing and in one cell of its face, in W₃, W at 1.3 Å, W₃ at 2.5 Å", "MoP ends, before relaxing and in one cell of its face, in P, Mo at 0.9 Å, P at 2.8 Å"], "other_endings": ["in the same DFT with W ending in W, W₃ at 1.3 Å, W at 2.5 Å, which ranks 1.15 J/m² behind: contact potential +1.02 eV and work of separation 3.69 J/m², with a bare work function of 4.38 eV for W and P–W nearest across (its joined cell's furthest atom, of P, moved 0.27 Å)"], "bonding": "shortest distance across 2.37 Å (P–W, the film's atom first); contacts within 1.17 times their covalent radii and 0.7 Å of both atoms' shortest: P–W 27.6 per nm² at 2.37–2.91 Å, Mo–W 3.9 per nm² at 3.12 Å", "structure": {"cell_A": [[5.037, 5.037, 0.0], [-5.037, 5.037, 0.0], [0.0, 0.0, 38.4]], "symbols": "W W W W W W W W W W W W W W W W W W W W W W W W W W W W W W W W W W W W W W W W Mo P Mo P Mo P Mo P Mo P Mo P Mo P Mo P Mo P Mo P Mo P Mo P Mo P Mo P Mo P Mo P Mo P Mo P Mo P Mo P Mo P Mo P Mo P Mo P Mo P", "substrate_atoms": 40, "positions_from_the_learned_potential_A": [[-0.01, 2.52, 6.75], [-5.04, 5.04, 7.71], [-2.52, 6.29, 7.95], [2.52, 3.79, 7.95], [-0.0, 2.52, 9.13], [2.52, 2.52, 10.4], [-3.78, 5.04, 10.38], [-1.25, 5.04, 10.38], [0.0, 2.52, 11.66], [0.0, 0.0, 12.9], [-2.52, 6.3, 12.9], [2.52, 3.78, 12.9], [0.0, 2.52, 14.22], [2.52, 2.52, 15.38], [-3.78, 5.05, 15.39], [-1.25, 5.03, 15.38], [-0.01, 2.48, 16.81], [5.03, 5.04, 17.95], [-2.45, 6.32, 17.77], [2.44, 3.75, 17.77], [-0.01, 7.55, 6.75], [0.0, 5.04, 7.71], [2.52, 6.29, 7.95], [-2.52, 3.79, 7.95], [-0.0, 7.55, 9.13], [-2.52, 2.52, 10.4], [1.25, 5.04, 10.38], [3.79, 5.04, 10.38], [0.0, 7.55, 11.66], [0.0, 5.04, 12.9], [2.52, 6.3, 12.9], [-2.52, 3.78, 12.9], [0.0, 7.56, 14.22], [2.52, 7.56, 15.37], [1.25, 5.05, 15.38], [3.78, 5.02, 15.4], [0.01, 7.59, 16.81], [-0.01, 5.04, 17.94], [2.55, 6.3, 17.76], [-2.55, 3.78, 17.75], [0.5, 8.57, 31.65], [2.51, 7.56, 30.93], [-3.03, 4.03, 29.03], [-1.01, 3.02, 28.1], [0.5, 8.57, 26.23], [2.51, 7.56, 25.29], [-3.03, 4.03, 23.44], [-1.01, 3.05, 22.5], [-1.46, 4.55, 20.62], [2.51, 7.56, 19.83], [2.51, 2.52, 31.65], [-0.51, 6.55, 30.93], [-1.01, 8.06, 29.03], [1.0, 7.05, 28.1], [2.51, 2.52, 26.23], [-0.51, 6.55, 25.29], [-1.02, 8.06, 23.43], [1.0, 7.02, 22.5], [0.49, 8.6, 20.74], [-0.51, 6.75, 19.51], [-0.51, 1.52, 31.65], [-3.53, 5.54, 30.93], [1.0, 2.02, 29.03], [-2.02, 6.05, 28.1], [-0.51, 1.51, 26.23], [-3.53, 5.54, 25.29], [1.01, 2.03, 23.43], [-2.01, 6.03, 22.49], [2.51, 2.52, 20.64], [-3.53, 5.52, 19.78], [1.51, 5.54, 31.65], [3.52, 4.54, 30.93], [3.02, 6.05, 29.03], [5.03, 5.04, 28.1], [1.51, 5.54, 26.23], [3.52, 4.54, 25.29], [3.02, 6.06, 23.44], [5.03, 5.04, 22.58], [-0.51, 1.48, 20.74], [3.51, 4.56, 19.78], [-1.52, 4.54, 31.65], [0.5, 3.53, 30.93], [-0.01, 5.04, 29.03], [2.01, 4.03, 28.1], [-1.52, 4.54, 26.23], [0.5, 3.53, 25.29], [-0.01, 5.04, 23.43], [2.0, 4.05, 22.49], [1.44, 5.53, 20.62], [0.49, 3.33, 19.51]], "relaxed_positions_A": [[-0.01, 2.52, 6.75], [-5.04, 5.04, 7.71], [-2.52, 6.29, 7.95], [2.52, 3.79, 7.95], [-0.0, 2.52, 9.13], [2.52, 2.52, 10.4], [-3.78, 5.04, 10.38], [-1.25, 5.04, 10.38], [0.0, 2.52, 11.66], [0.0, 0.0, 12.9], [-2.52, 6.3, 12.9], [2.52, 3.78, 12.9], [0.0, 2.52, 14.22], [2.52, 2.52, 15.38], [-3.78, 5.04, 15.4], [-1.25, 5.03, 15.39], [-0.03, 2.5, 16.79], [5.04, 5.04, 17.94], [-2.44, 6.33, 17.77], [2.44, 3.74, 17.77], [-0.01, 7.55, 6.75], [0.0, 5.04, 7.71], [2.52, 6.29, 7.95], [-2.52, 3.79, 7.95], [-0.0, 7.55, 9.13], [-2.52, 2.52, 10.4], [1.25, 5.04, 10.38], [3.79, 5.04, 10.38], [0.0, 7.55, 11.66], [0.0, 5.04, 12.9], [2.52, 6.3, 12.9], [-2.52, 3.78, 12.9], [-0.0, 7.56, 14.22], [2.52, 7.55, 15.39], [1.25, 5.05, 15.39], [3.78, 5.03, 15.4], [0.02, 7.57, 16.79], [-0.0, 5.04, 17.95], [2.58, 6.28, 17.81], [-2.58, 3.79, 17.8], [0.5, 8.57, 31.69], [2.51, 7.56, 30.97], [-3.03, 4.03, 29.06], [-1.01, 3.02, 28.13], [0.5, 8.57, 26.27], [2.51, 7.56, 25.32], [-3.03, 4.03, 23.47], [-1.01, 3.05, 22.52], [-1.45, 4.54, 20.63], [2.51, 7.56, 19.87], [2.51, 2.52, 31.69], [-0.51, 6.55, 30.97], [-1.01, 8.06, 29.06], [1.0, 7.05, 28.13], [2.51, 2.52, 26.27], [-0.51, 6.55, 25.32], [-1.02, 8.06, 23.46], [1.0, 7.03, 22.52], [0.48, 8.59, 20.72], [-0.5, 6.74, 19.52], [-0.51, 1.51, 31.69], [-3.53, 5.54, 30.97], [1.0, 2.02, 29.06], [-2.02, 6.04, 28.13], [-0.51, 1.51, 26.27], [-3.53, 5.54, 25.32], [1.01, 2.02, 23.46], [-2.01, 6.03, 22.5], [2.51, 2.52, 20.64], [-3.53, 5.52, 19.79], [1.51, 5.54, 31.69], [3.52, 4.54, 30.97], [3.02, 6.05, 29.06], [5.03, 5.04, 28.13], [1.51, 5.54, 26.27], [3.52, 4.54, 25.32], [3.02, 6.05, 23.47], [5.03, 5.04, 22.58], [-0.49, 1.49, 20.72], [3.52, 4.56, 19.79], [-1.52, 4.54, 31.69], [0.5, 3.53, 30.97], [-0.01, 5.04, 29.06], [2.01, 4.03, 28.13], [-1.52, 4.54, 26.27], [0.5, 3.53, 25.32], [-0.0, 5.04, 23.47], [2.0, 4.05, 22.5], [1.44, 5.54, 20.63], [0.5, 3.34, 19.53]], "largest_force_eV_per_A": 0.044}, "run_times": ["structure search with the learned potential PET-MAD and D3 (90 atoms): 157 s on 16 vCPUs (AMD EPYC).", "r²SCAN+rVV10 relaxation of a slab in our DFT code, 5 runs (40 to 90 atoms): 43 to 189 s each on 16 vCPUs (AMD EPYC, Intel Xeon).", "r²SCAN+rVV10 single point of a slab in our DFT code, 5 runs (40 to 90 atoms): 44 to 369 s each on 16 vCPUs (AMD EPYC, Intel Xeon)."]}